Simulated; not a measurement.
{"formula": "Zr6CrSi2", "space_group": "P-62m", "property": "magnetic ground state among collinear orders", "method": {"name": "r²SCAN", "program": "dft", "known_error": "On metals of V to Ni other than oxides and halides in our tests, it told rightly whether a magnet has a net moment or is an antiferromagnet in 82 of 96, made strong magnets' net moments 14% too large on average, and gave moments to 13 of 22 that have no magnetic order. Its competing phases and elements may have used any of our builds. Put on one zero, their energies agreed within 0.13 meV per atom in nine of ten, but about one magnetic run in fifty ended in another state."}, "notes": ["The moments are spins alone, and a site's is that within a sphere whose radius is about 0.4 of its atom's shortest bond.", "A label such as Zr1 counts that element's sites, in the structure's order.", "r²SCAN puts the magnetic metals Cr, Fe and Co too low in energy beside many of their compounds, so one that has been made can seem unstable, most of all where that element is among its competing phases.", "Plain r²SCAN's moments in the antiferromagnetic metals that we tested were about right where the measured ones are large, but 1 to 2 μB too high where those are about 2 μB or less. Plain r²SCAN also gives moments, small or large, to many metals that have no magnetic order."], "caution": "Some of these results are doubtful; see the notes after them.", "values": {"magnetic_order": "antiferromagnetic", "kind_of_order_is_decided_in_this_method": true, "net_moment_μB_per_formula_unit": 0.0, "site_moments_μB": {"Zr1": [0.23, -0.23, 0.2, -0.2], "Cr": [2.45, -2.45]}, "list_of_orders": [{"order": "parallel spins", "energy_meV_per_magnetic_atom": 0}, {"order": "the ground state's order (spins opposed in all of the Cr–Cr pairs at 3.74 Å and 2/3 at 7.43 Å)", "energy_meV_per_magnetic_atom": 3.7}, {"order": "spins opposed in none of the Cr–Cr pairs at 3.74 Å and 1/3 at 7.43 Å", "energy_meV_per_magnetic_atom": 8.1}, {"order": "spins opposed in none of the Cr–Cr pairs at 3.74 Å and 2/3 at 7.43 Å", "energy_meV_per_magnetic_atom": 18.1}]}, "structure": {"cell": {"a": 7.476, "c": 3.706}, "sites": [["Zr", "3f", 0.41, 0, 0], ["Zr", "3g", 0.7437, 0, 0.5], ["Cr", "1a", 0, 0, 0], ["Si", "2d", "1/3", "2/3", 0.5]], "relaxed_in": "r²SCAN", "starting_structure": "a guess, made by putting other elements into a known structure and scaling its cell"}, "ground_state": {"method": "r²SCAN", "program": "dft", "energy_above_hull_meV_per_atom": 136}, "notes_on_the_results": {"notes": ["By their coarse meshes of k-points, the list's energies can be several meV off.", "Spins are opposed in all of the Cr–Cr pairs at 3.71 Å. The spins form alternating (101) layers, 3.2 Å apart.", "This is the lowest state found from eight collinear starts. The list's distances and energies, per Cr, are from rougher runs with fewer k-points, on the structure relaxed from parallel spins. With the two compared states relaxed and with the full k-points, this state lies 6.9 meV per Cr below parallel spins. The list leaves out further states, from +22 up.", "This order ends lower than in the list, after a relaxation that strains the crystal by up to 1.0%."]}}